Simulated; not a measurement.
{"formula": "Ba5LaPt4", "space_group": "C2/m", "property": "plasma frequency and Fermi velocity", "method": {"name": "r²SCAN", "program": "The DFT code and BoltzTraP2 26.3.1", "known_error": "In our tests on 28 metals, its plasma frequencies missed the measured ones by 13% in the median and were mostly too high, most of all in the magnets Fe and FeSn, at 1.7 and 2.6 times the measured."}, "notes": ["BoltzTraP2 interpolated the bands from 1171 irreducible k-points. The sums over the Fermi surface are at 300 K, without spin–orbit coupling. The plasma frequency is Drude's, unscreened. All electrons are taken to have one mean free path λ, which isn't calculated. Correlations that make electrons heavier are left out."], "structure": {"cell": {"a": 19.511, "b": 4.506, "c": 8.874, "beta": 103.56}, "sites": [["Ba", "2a", 0, 0, 0], ["Ba", "4i", 0.3329, 0, 0.6509], ["Ba", "4i", 0.3412, 0, 0.1836], ["La", "2c", 0, 0, 0.5], ["Pt", "4i", 0.1604, 0, 0.5846], ["Pt", "4i", 0.4977, 0, 0.732]], "relaxed_in": "r²SCAN", "starting_structure": "a calculated one from the Alexandria database"}, "values": {"plasma_frequency_eV": 2.39, "rms_fermi_velocity_1e5_m_per_s": 4.1, "resistivity_times_mean_free_path_1e-16_ohm_m2": 37.0, "lowest_plasma_frequency_eV": 2.23, "highest_plasma_frequency_eV": 2.59, "resistivity_times_mean_free_path_along_best_axis_1e-16_ohm_m2": 31.3, "resistivity_times_mean_free_path_along_worst_axis_1e-16_ohm_m2": 42.7}, "ground_state": {"method": "r²SCAN", "program": "dft", "energy_above_hull_meV_per_atom": 37, "magnetic_order": "none"}, "notes_on_the_results": {"notes": ["The plasma frequency is 2.59 eV at 13° from the normal to the bc plane, 2.33 at 13° from c and 2.23 along b, with a root mean square of 2.39. On their own k-mesh, these sums have 0.49 states per eV and atom at the Fermi level.", "The resistivity times λ is 31.3 × 10⁻¹⁶ Ω m² at 12° from the normal to the bc plane, 38.8 at 12° from c and 42.7 along b, with a harmonic mean of 37.0."]}, "run_times": {"this_property": ["r²SCAN single point with band energies, 7 runs (10 atoms, 135 k-points): from 13 s (bands at 58 k-points) to 69 s (bands at 1,171 k-points) on 16 vCPUs (AMD EPYC), summing to 3.5 min.", "BoltzTraP2, band interpolation and Boltzmann transport, 4 runs (10 atoms, 5 bands): from 2 s (58 irreducible k-points) to 8 s (1,171 irreducible k-points) on 4 vCPUs (AMD EPYC), summing to 16 s.", "Together these used 57 vCPU-minutes."]}}